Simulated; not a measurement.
{"formula": "CsNaOsCl6", "space_group": "C2", "property": "refractive index and optical absorption", "method": {"name": "r²SCAN+rVV10 by independent particles, moved to HSE06's gap, without excitons, local fields, phonons or spin–orbit coupling", "program": "dft", "known_error": "We have no test on magnets, and in our tests on 54 other crystals with direct gaps over 1.2 eV, it missed the refractive index measured below the gap by 3% on average."}, "notes": ["Spin–orbit coupling, which is left out, may change the gap and this spectrum.", "The onsets share the error of HSE06's gap. In our one test on a magnet of a 4d or 5d metal HSE06's gap was about 2 eV wider than the measured one, and in 44 magnetic insulators of 3d metals it missed by 0.7 eV on average.", "The remaining notes are on the crystal's structure and ground state.", "Without a U, the gap in r²SCAN+rVV10 of a compound with moments on an open d shell can be several times too narrow.", "The magnetic orders were compared without spin–orbit coupling, which is strong on Os, and can change which is lowest.", "r²SCAN+rVV10 can choose the wrong magnetic order, or give one to a crystal that really has none."], "caution": "Some of these results are doubtful; see the notes after them.", "structure": {"cell": {"a": 6.925, "b": 11.151, "c": 7.477, "beta": 91.93}, "sites": [["Cs", "2a", 0, 0, 0], ["Na", "2b", 0, 0.6843, 0.5], ["Os", "2b", 0, 0.3334, 0.5], ["Cl", "4c", 0.1492, 0.4835, 0.6726], ["Cl", "4c", 0.1595, 0.1891, 0.6761], ["Cl", "4c", 0.2433, 0.8281, 0.6993]], "relaxed_in": "r²SCAN+rVV10", "starting_structure": "a calculated one from the Alexandria database"}, "values": {"refractive_index_at_long_wavelengths": 1.76, "electronic_permittivity": 3.1, "refractive_index_at_589_nm": 1.85, "refractive_index_at_589_nm_by_polarisation": {"at 27° from c": 1.81, "at 29° from a": 1.86, "along b": 1.89}, "birefringence_at_long_wavelengths": 0.03, "birefringence_at_589_nm": 0.086, "abbe_number": null, "onset_of_direct_absorption_at_1_per_μm_eV": 1.71, "onset_above_band_gap_eV": 0.04, "onset_of_direct_absorption_at_10_per_μm_eV": 2.84, "direct_absorption_at_589_nm_per_μm": 0.014, "efficiency_of_an_ideal_solar_cell_0.5_μm_thick_by_direct_absorption_percent": 9.0}, "ground_state": {"method": "r²SCAN+rVV10", "program": "dft", "energy_above_hull_meV_per_atom": 81, "magnetic_order": "antiferromagnetic"}, "notes_on_the_results": {"notes": ["Every transition is moved up by 1.16 eV, which makes the least direct gap 1.68 eV, as in HSE06. That is also its band gap, to within 0.02 eV.", "The transition across r²SCAN+rVV10's least direct gap is forbidden or nearly so: its Kane energy 2|p|²/m is under 0.01 eV. No transition at that point up to 3.0 eV higher has a mean Kane energy of 1 eV.", "Some polarisation reaches 1 per μm at 1.68 eV, and each has done so by 2.16 eV. But they don't all reach it at once until 2.85 eV.", "Up to 9 eV, the mean ε₂, smoothed by 0.1 eV, has 5 peaks, of which the lowest in energy and the most prominent are 0.20 at 2.3 eV, 3.8 at 4.3 eV, 2.9 at 6.5 eV and 5.0 at 8.0 eV.", "Light of 589 nm lies above the direct gap, so the index there is the real part of a complex one, which we haven't tested and which can change fast with the wavelength. The mean index rises by 0.0576 from 656 to 486 nm, for an Abbe number of 14.9, which doesn't count, since the crystal absorbs at or near those wavelengths.", "Sunlight (AM1.5G) offers 23.5 mA/cm² above the band gap of 1.67 eV, of which a film 500 nm thick on a mirror, with no reflection at its front, absorbs 7.3. With only the radiative loss of a perfect absorber with that gap, a film's efficiency would be 9.0%. That is as uncertain as the absorption near the edge.", "The shift exceeds the gap that it corrects, so the strength of the absorption near the edge is uncertain. Where that absorption is strong, the index is uncertain too, even at long wavelengths. In a magnet one shift for all transitions is crude, and those within an ion's own shell, which colour many such crystals, are missing. If p, d or f levels of Os form a band edge, spin–orbit coupling mixes them, which can brighten a weak or forbidden transition, though not one that parity forbids, and can shrink the spread between polarisations.", "The remaining notes are on the crystal's structure and ground state.", "The crystal's relaxation began in space group P312 with 9 atoms in the primitive cell, and didn't keep that symmetry.", "By the formula's charges, its Os has four 5d electrons, and in an octahedron spin–orbit coupling usually leaves such an ion with no moment (J = 0). So the real crystal may well have no moments on Os, and no order of them. In our tests K₂OsBr₆ and Ba₂YIrO₆ kept their moments even with the coupling, though both are really non-magnetic (Warzanowski et al., doi:10.1103/PhysRevB.108.125120, 2023; and Hammerath et al., arXiv:1707.06027, 2017)."]}, "run_times": {"this_property": ["HSE06 single point with band energies (18 atoms, 12 k-points, bands at 3 k-points, spin-polarised): 99 s on 16 vCPUs (Intel Xeon).", "r²SCAN+rVV10 single point with independent-particle optics (18 atoms, 75 k-points, 186 bands, k·p interpolation between the k-points, spin-polarised): 1.7 min on 16 vCPUs (Intel Xeon).", "r²SCAN+rVV10 single point with independent-particle optics (18 atoms, 75 k-points, 1 k-point for the optics, 40 empty bands, spin-polarised): 3.1 min on 16 vCPUs (Intel Xeon).", "Together these used 1.7 vCPU-hours."]}}